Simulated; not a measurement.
{"material": "In₀.₁₈₇₅Al₀.₁₈₇₅Ga₀.₆₂₅N/In₀.₃₇₅Al₀.₆₂₅N on GaN(0001)", "family": "junctions of wurtzite nitrides and oxides", "design": {"substrate": "GaN", "face": "0001", "first": "In0.1875Al0.1875Ga0.625N", "second": "In0.375Al0.625N"}, "junction": "In₀.₁₈₇₅Al₀.₁₈₇₅Ga₀.₆₂₅N/In₀.₃₇₅Al₀.₆₂₅N on GaN(0001)", "substrate": "GaN", "face": "0001", "method": "VASP 6.6.1, with our DFT code for larger cells. Each layer is strained to the substrate's lattice and relaxed in r²SCAN+rVV10. Its band edges are HSE06's, plus the shift that spin–orbit coupling gives the valence edge in r²SCAN. A superlattice of the two, relaxed in r²SCAN, lines them up. An alloy's conduction edge is the centre of its lowest unfolded valley. For the second layer, our DFT code then relaxed the small cell and several random ones of 256 atoms in r²SCAN+rVV10, under the same strain, and calculated their levels in HSE06. The random cells' mean edges take the place of the small cell's. They are lined up with that cell by the mean potential at their atoms. The two programs' energies are matched at the small cell's highest filled and lowest empty levels, and our DFT code's unfolded weights are scaled to match VASP's in the small cell. The superlattice, the spin–orbit shift and the structures that are shown are the small cell's.", "check_against_measurements": {"summary": "Against ten measured wurtzite junctions, all with GaN or ZnO as one side, changes in the barrier for holes were worse than predicting none. That comes from ScAlN on GaN, which missed a second-hand value (Jin et al., 2020, as quoted by Lonergan et al., 2026) by 0.79 eV. Our DFT code gives the same barrier within 0.01, and the cause is unchecked. Scandium was left out of these rules after that was seen. The other nine missed by 0.07 on average, where their measured barriers average only 0.11 and none is over 0.25, so they miss the bar too. Of four barriers for electrons, two came out at about half the measured value, and one at over twice it. Larger barriers are unchecked, and the gaps weren't scored.", "properties": {"barrier for electrons": {"bar": "missed, with only four measured junctions against the six needed, which were 0.18 eV off on barriers that average 0.33", "least_change_taken_as_resolved": "0.35 eV"}, "barrier for holes": {"bar": "missed, with an error in a change of 0.25 eV, or 0.09 without one junction with scandium, where predicting no change has 0.17 and the bar is half of that", "least_change_taken_as_resolved": "0.35 eV"}}, "failed": {"barrier for holes, counting one junction with scandium, which was then left out of the family": "an error in a change of 0.25 eV, against a bar of 0.09 and 0.17 for predicting no change"}}, "limits": "The atoms are at rest and the interfaces abrupt. Each layer is taken as coherent and uniform, whether or not it could be grown so. This method's gaps are mostly too small, by up to about 0.3 eV in cubic III–V compounds, 0.5 in cubic II–VI ones and 0.9 in ZnO, so it can close a narrow gap that is really open. On this polar face the layers' polarisation gives them fields. The barriers are the steps at the interfaces, without those. In the second layer, the small cell lines indium up in a chain, which tends to lift and split its top valence levels. That is why the edges are from larger cells. The splitting and the structures that are shown, the superlattice's too, have the chain, and aren't the random alloy's. The random cells' standard errors are only from the scatter between them, and their edges aren't known to have converged with their size. In the second layer, the highest level of some random cells is a tail state with little of Γ's weight, and their band itself lies lower. The alloy of the first layer has only its small cell. An alloy's small cell can split its top valence bands without any strain, which lifts its valence edge. The small cell also mixes the valleys, so the conduction edge can lie 0.3 eV or more above the cell's lowest level, and is then uncertain by about 0.1. The line-up is the mean over two cuts of the alloy's cell, of which the first is shown. The check against measurements was made without the larger cells, so it doesn't test that step.", "definition": "A barrier is the step in energy that a carrier meets in passing from the first layer into the second, as the mean of the superlattice's two interfaces. For electrons it is the second layer's conduction edge less the first's, and for holes the first layer's valence edge less the second's.", "barriers_eV": {"HSE06": {"electrons": -0.144, "holes": 0.127}, "HSE06 with spin–orbit coupling": {"electrons": -0.144, "holes": 0.131}}, "alignment_as_calculated": "of type II, with electrons in the second layer and holes in the first, whose edges lie 2.75 eV apart, though its smaller barrier is near enough to zero for the method's error to change the type", "fields_along_0001_in_the_superlattices_layers_MV_per_cm": [-0.3, -1.6], "first_layer": {"material": "In0.1875Al0.1875Ga0.625N", "cell": "one special quasirandom structure of 32 atoms", "unstrained_a_by_Vegards_law_A": 3.235, "mean_strain_in_plane_percent": -1.64, "strain_along_growth_axis_percent": 0.96, "mean_tensile_stress_in_plane_GPa": -7.1, "mean_bond_lengths_A": {"Al–N": 1.891, "Ga–N": 1.947, "In–N": 2.091}, "band_gap_eV": {"HSE06": 2.894, "HSE06 with spin–orbit coupling": 2.895}, "HSE06_valleys_above_conduction_edge_eV": {"Γ": [0.0], "U": [2.22, 2.2, 2.25], "K": [2.99], "M": [3.31, 3.32, 3.37]}, "r2SCAN_splitting_of_top_two_valence_bands_by_strain_and_the_cells_low_symmetry_eV": 0.11, "structure_before_relaxing": {"cell_A": [[6.364, 0.0, 0.0], [-3.182, 5.511, 0.0], [0.0, 0.0, 10.586]], "symbols": ["Ga", "N", "Al", "N", "Ga", "N", "Ga", "N", "Al", "N", "Ga", "N", "Ga", "N", "In", "N", "Ga", "N", "In", "N", "Ga", "N", "Ga", "N", "In", "N", "Ga", "N", "Ga", "N", "Al", "N"], "positions_A": [[0.0, 1.837, 1.323], [0.0, 1.837, 3.308], [1.591, 0.919, 3.97], [1.591, 0.919, 0.662], [0.0, 1.837, 6.616], [0.0, 1.837, 8.601], [1.591, 0.919, 9.263], [1.591, 0.919, 5.955], [-1.591, 4.593, 1.323], [-1.591, 4.593, 3.308], [0.0, 3.674, 3.97], [0.0, 3.674, 0.662], [-1.591, 4.593, 6.616], [-1.591, 4.593, 8.601], [0.0, 3.674, 9.263], [0.0, 3.674, 5.955], [3.182, 1.837, 1.323], [3.182, 1.837, 3.308], [4.773, 0.919, 3.97], [4.773, 0.919, 0.662], [3.182, 1.837, 6.616], [3.182, 1.837, 8.601], [4.773, 0.919, 9.263], [4.773, 0.919, 5.955], [1.591, 4.593, 1.323], [1.591, 4.593, 3.308], [3.182, 3.674, 3.97], [3.182, 3.674, 0.662], [1.591, 4.593, 6.616], [1.591, 4.593, 8.601], [3.182, 3.674, 9.263], [3.182, 3.674, 5.955]]}, "structure_after_relaxing": {"cell_A": [[6.364, 0.0, 0.0], [-3.182, 5.511, 0.0], [0.0, 0.0, 10.583]], "symbols": ["Ga", "N", "Al", "N", "Ga", "N", "Ga", "N", "Al", "N", "Ga", "N", "Ga", "N", "In", "N", "Ga", "N", "In", "N", "Ga", "N", "Ga", "N", "In", "N", "Ga", "N", "Ga", "N", "Al", "N"], "positions_A": [[0.014, 1.832, 1.338], [0.112, 1.862, 3.286], [1.59, 0.927, 3.928], [1.593, 0.865, 0.664], [0.033, 1.818, 6.616], [0.031, 1.728, 8.54], [1.587, 0.897, 9.271], [1.605, 0.921, 5.85], [-1.607, 4.59, 1.351], [-1.614, 4.634, 3.286], [-0.024, 3.664, 3.991], [-0.127, 3.65, 0.793], [-1.605, 4.611, 6.579], [-1.719, 4.637, 8.513], [-0.028, 3.674, 9.275], [-0.007, 3.665, 5.975], [3.181, 1.861, 1.261], [3.046, 1.881, 3.221], [4.745, 0.962, 4.041], [4.785, 1.035, 0.586], [3.149, 1.836, 6.666], [3.162, 1.875, 8.628], [4.786, 0.927, 9.209], [4.76, 0.919, 6.142], [1.634, 4.595, 1.346], [1.587, 4.494, 3.439], [3.186, 3.655, 3.999], [3.333, 3.658, 0.539], [1.609, 4.569, 6.641], [1.717, 4.607, 8.594], [3.207, 3.681, 9.228], [3.19, 3.649, 5.951]]}}, "second_layer": {"material": "In0.375Al0.625N", "cell": "one special quasirandom structure of 32 atoms, and 12 random cells of 256 for its edges", "unstrained_a_by_Vegards_law_A": 3.267, "mean_strain_in_plane_percent": -2.6, "strain_along_growth_axis_percent": 2.07, "mean_tensile_stress_in_plane_GPa": -9.8, "mean_bond_lengths_A": {"Al–N": 1.901, "In–N": 2.098}, "band_gap_eV": {"HSE06": 2.877, "HSE06 with spin–orbit coupling": 2.882}, "standard_errors_of_the_random_cells_mean_eV": {"valence_edge": 0.026, "conduction_edge": 0.007, "gap": 0.031}, "small_cells_HSE06_valleys_above_its_own_conduction_edge_eV": {"Γ": [0.0], "U": [2.12, 2.1, 2.11], "K": [2.55], "M": [2.95, 2.96, 3.04]}, "small_cells_r2SCAN_splitting_of_top_two_valence_bands_by_strain_and_its_low_symmetry_eV": 0.041, "small_cells_own_highest_level_above_the_valence_edge_eV": 0.135, "structure_before_relaxing": {"cell_A": [[6.364, 0.0, 0.0], [-3.182, 5.511, 0.0], [0.0, 0.0, 10.665]], "symbols": ["In", "N", "Al", "N", "Al", "N", "In", "N", "Al", "N", "In", "N", "Al", "N", "Al", "N", "Al", "N", "Al", "N", "Al", "N", "In", "N", "Al", "N", "Al", "N", "In", "N", "In", "N"], "positions_A": [[0.0, 1.837, 1.333], [0.0, 1.837, 3.333], [1.591, 0.919, 4.0], [1.591, 0.919, 0.667], [0.0, 1.837, 6.666], [0.0, 1.837, 8.666], [1.591, 0.919, 9.332], [1.591, 0.919, 5.999], [-1.591, 4.593, 1.333], [-1.591, 4.593, 3.333], [0.0, 3.674, 4.0], [0.0, 3.674, 0.667], [-1.591, 4.593, 6.666], [-1.591, 4.593, 8.666], [0.0, 3.674, 9.332], [0.0, 3.674, 5.999], [3.182, 1.837, 1.333], [3.182, 1.837, 3.333], [4.773, 0.919, 4.0], [4.773, 0.919, 0.667], [3.182, 1.837, 6.666], [3.182, 1.837, 8.666], [4.773, 0.919, 9.332], [4.773, 0.919, 5.999], [1.591, 4.593, 1.333], [1.591, 4.593, 3.333], [3.182, 3.674, 4.0], [3.182, 3.674, 0.667], [1.591, 4.593, 6.666], [1.591, 4.593, 8.666], [3.182, 3.674, 9.332], [3.182, 3.674, 5.999]]}, "structure_after_relaxing": {"cell_A": [[6.364, 0.0, 0.0], [-3.182, 5.511, 0.0], [0.0, 0.0, 10.716]], "symbols": ["In", "N", "Al", "N", "Al", "N", "In", "N", "Al", "N", "In", "N", "Al", "N", "Al", "N", "Al", "N", "Al", "N", "Al", "N", "In", "N", "Al", "N", "Al", "N", "In", "N", "In", "N"], "positions_A": [[0.008, 1.855, 1.42], [0.012, 1.689, 3.514], [1.591, 0.891, 4.064], [1.73, 0.857, 0.769], [-0.011, 1.829, 6.64], [-0.012, 1.976, 8.561], [1.614, 0.923, 9.341], [1.591, 0.894, 5.998], [-1.586, 4.609, 1.392], [-1.698, 4.679, 3.277], [-0.011, 3.7, 4.064], [-0.028, 3.817, 0.605], [-1.595, 4.57, 6.647], [-1.496, 4.513, 8.54], [-0.036, 3.678, 9.337], [-0.107, 3.606, 6.138], [3.167, 1.819, 1.497], [3.17, 1.823, 3.412], [4.774, 0.91, 4.026], [4.624, 0.866, 0.835], [3.201, 1.847, 6.518], [3.184, 1.871, 8.37], [4.736, 0.965, 9.425], [4.786, 1.03, 5.917], [1.562, 4.599, 1.389], [1.7, 4.663, 3.299], [3.199, 3.689, 3.95], [3.177, 3.654, 0.922], [1.639, 4.585, 6.715], [1.485, 4.517, 8.807], [3.218, 3.635, 9.487], [3.321, 3.622, 5.854]]}}, "superlattice_before_relaxing": {"cell_A": [[6.364, 0.0, 0.0], [-3.182, 5.511, 0.0], [0.0, 0.0, 31.948]], "symbols": ["Ga", "N", "Al", "N", "Ga", "N", "Ga", "N", "Al", "N", "Ga", "N", "Ga", "N", "In", "N", "Ga", "N", "In", "N", "Ga", "N", "Ga", "N", "In", "N", "Ga", "N", "Ga", "N", "Al", "N", "Ga", "N", "Al", "N", "Al", "N", "Ga", "N", "Ga", "N", "In", "N", "In", "N", "Ga", "N", "In", "N", "Al", "N", "Al", "N", "In", "N", "Al", "N", "In", "N", "Al", "N", "Al", "N", "Al", "N", "Al", "N", "Al", "N", "In", "N", "Al", "N", "Al", "N", "In", "N", "In", "N", "In", "N", "Al", "N", "Al", "N", "In", "N", "Al", "N", "Al", "N", "Al", "N", "Al", "N"], "positions_A": [[0.014, 1.832, 1.338], [0.112, 1.862, 3.286], [1.59, 0.927, 3.928], [1.593, 0.865, 0.664], [0.033, 1.818, 6.616], [0.031, 1.728, 8.54], [1.587, 0.897, 9.271], [1.605, 0.921, 5.85], [-1.607, 4.59, 1.351], [-1.614, 4.634, 3.286], [-0.024, 3.664, 3.991], [-0.127, 3.65, 0.793], [-1.605, 4.611, 6.579], [-1.719, 4.637, 8.513], [-0.028, 3.674, 9.275], [-0.007, 3.665, 5.975], [3.181, 1.861, 1.261], [3.046, 1.881, 3.221], [4.745, 0.962, 4.041], [4.785, 1.035, 0.586], [3.149, 1.836, 6.666], [3.162, 1.875, 8.628], [4.786, 0.927, 9.209], [4.76, 0.919, 6.142], [1.634, 4.595, 1.346], [1.587, 4.494, 3.439], [3.186, 3.655, 3.999], [3.333, 3.658, 0.539], [1.609, 4.569, 6.641], [1.717, 4.607, 8.594], [3.207, 3.681, 9.228], [3.19, 3.649, 5.951], [0.014, 1.832, 11.921], [0.112, 1.862, 13.869], [1.59, 0.927, 14.511], [1.593, 0.865, 11.247], [-1.607, 4.59, 11.934], [-1.614, 4.634, 13.869], [-0.024, 3.664, 14.574], [-0.127, 3.65, 11.376], [3.181, 1.861, 11.844], [3.046, 1.881, 13.804], [4.745, 0.962, 14.624], [4.785, 1.035, 11.169], [1.634, 4.595, 11.929], [1.587, 4.494, 14.022], [3.186, 3.655, 14.582], [3.333, 3.658, 11.122], [0.008, 1.855, 17.295], [0.012, 1.689, 19.389], [1.591, 0.891, 19.939], [1.73, 0.857, 16.644], [-0.011, 1.829, 22.515], [-0.012, 1.976, 24.435], [1.614, 0.923, 25.215], [1.591, 0.894, 21.873], [-1.586, 4.609, 17.267], [-1.698, 4.679, 19.151], [-0.011, 3.7, 19.938], [-0.028, 3.817, 16.479], [-1.595, 4.57, 22.522], [-1.496, 4.513, 24.415], [-0.036, 3.678, 25.212], [-0.107, 3.606, 22.012], [3.167, 1.819, 17.372], [3.17, 1.823, 19.287], [4.774, 0.91, 19.9], [4.624, 0.866, 16.71], [3.201, 1.847, 22.393], [3.184, 1.871, 24.245], [4.736, 0.965, 25.3], [4.786, 1.03, 21.791], [1.562, 4.599, 17.264], [1.7, 4.663, 19.173], [3.199, 3.689, 19.825], [3.177, 3.654, 16.797], [1.639, 4.585, 22.589], [1.485, 4.517, 24.681], [3.218, 3.635, 25.362], [3.321, 3.622, 21.729], [0.008, 1.855, 28.011], [0.012, 1.689, 30.105], [1.591, 0.891, 30.654], [1.73, 0.857, 27.359], [-1.586, 4.609, 27.983], [-1.698, 4.679, 29.867], [-0.011, 3.7, 30.654], [-0.028, 3.817, 27.195], [3.167, 1.819, 28.088], [3.17, 1.823, 30.003], [4.774, 0.91, 30.616], [4.624, 0.866, 27.425], [1.562, 4.599, 27.979], [1.7, 4.663, 29.889], [3.199, 3.689, 30.54], [3.177, 3.654, 27.513]]}, "superlattice_after_relaxing": {"cell_A": [[6.364, 0.0, 0.0], [-3.182, 5.511, 0.0], [0.0, 0.0, 31.948]], "symbols": ["Ga", "N", "Al", "N", "Ga", "N", "Ga", "N", "Al", "N", "Ga", "N", "Ga", "N", "In", "N", "Ga", "N", "In", "N", "Ga", "N", "Ga", "N", "In", "N", "Ga", "N", "Ga", "N", "Al", "N", "Ga", "N", "Al", "N", "Al", "N", "Ga", "N", "Ga", "N", "In", "N", "In", "N", "Ga", "N", "In", "N", "Al", "N", "Al", "N", "In", "N", "Al", "N", "In", "N", "Al", "N", "Al", "N", "Al", "N", "Al", "N", "Al", "N", "In", "N", "Al", "N", "Al", "N", "In", "N", "In", "N", "In", "N", "Al", "N", "Al", "N", "In", "N", "Al", "N", "Al", "N", "Al", "N", "Al", "N"], "positions_A": [[-0.014, 1.802, 1.312], [0.092, 1.845, 3.273], [1.572, 0.919, 3.931], [1.579, 0.843, 0.615], [0.027, 1.811, 6.637], [0.034, 1.725, 8.565], [1.59, 0.895, 9.303], [1.599, 0.915, 5.861], [-1.635, 4.583, 1.345], [-1.636, 4.626, 3.285], [-0.045, 3.648, 3.989], [-0.149, 3.638, 0.824], [-1.61, 4.604, 6.594], [-1.712, 4.634, 8.537], [-0.023, 3.669, 9.309], [-0.016, 3.655, 5.982], [3.154, 1.846, 1.247], [3.026, 1.874, 3.216], [4.724, 0.958, 4.051], [4.744, 1.003, 0.556], [3.144, 1.828, 6.688], [3.167, 1.871, 8.655], [4.792, 0.924, 9.244], [4.753, 0.913, 6.155], [1.62, 4.579, 1.367], [1.57, 4.487, 3.455], [3.171, 3.646, 4.009], [3.305, 3.65, 0.51], [1.6, 4.562, 6.654], [1.718, 4.604, 8.615], [3.212, 3.68, 9.25], [3.183, 3.641, 5.966], [0.028, 1.835, 11.98], [0.134, 1.873, 13.947], [1.629, 0.926, 14.558], [1.604, 0.867, 11.288], [-1.596, 4.589, 11.971], [-1.602, 4.637, 13.906], [-0.004, 3.696, 14.623], [-0.112, 3.649, 11.418], [3.195, 1.868, 11.88], [3.064, 1.901, 13.841], [4.748, 0.965, 14.664], [4.801, 1.036, 11.212], [1.655, 4.592, 11.968], [1.62, 4.498, 14.062], [3.208, 3.663, 14.664], [3.348, 3.66, 11.146], [0.077, 1.828, 17.275], [0.029, 1.7, 19.37], [1.601, 0.904, 19.917], [1.765, 0.858, 16.462], [-0.008, 1.839, 22.481], [-0.015, 1.982, 24.41], [1.609, 0.928, 25.2], [1.6, 0.9, 21.852], [-1.574, 4.63, 17.207], [-1.703, 4.702, 19.102], [-0.01, 3.717, 19.886], [0.017, 3.824, 16.602], [-1.586, 4.576, 22.499], [-1.497, 4.518, 24.396], [-0.038, 3.682, 25.19], [-0.103, 3.615, 21.972], [3.179, 1.83, 17.298], [3.169, 1.837, 19.234], [4.783, 0.921, 19.857], [4.663, 0.867, 16.764], [3.209, 1.852, 22.376], [3.184, 1.872, 24.231], [4.738, 0.967, 25.286], [4.788, 1.039, 21.758], [1.62, 4.6, 17.267], [1.729, 4.663, 19.168], [3.215, 3.695, 19.807], [3.21, 3.662, 16.657], [1.642, 4.593, 22.555], [1.483, 4.522, 24.655], [3.214, 3.641, 25.343], [3.331, 3.625, 21.712], [-0.008, 1.861, 28.014], [-0.012, 1.693, 30.116], [1.575, 0.887, 30.638], [1.712, 0.86, 27.352], [-1.601, 4.609, 27.972], [-1.72, 4.673, 29.86], [-0.044, 3.701, 30.683], [-0.042, 3.818, 27.182], [3.151, 1.823, 28.075], [3.148, 1.826, 29.993], [4.743, 0.91, 30.61], [4.611, 0.868, 27.419], [1.544, 4.599, 27.974], [1.671, 4.657, 29.894], [3.178, 3.687, 30.541], [3.16, 3.657, 27.499]]}, "run_times": ["r²SCAN+rVV10 relaxation of the 32-atom cell in our DFT code (32 atoms): 16 s on 16 vCPUs (AMD EPYC).", "HSE06 levels of the 32-atom cell in our DFT code (32 atoms): 35 s on 16 vCPUs (Intel Xeon).", "r²SCAN+rVV10 relaxation of a random cell of 256 atoms in our DFT code, 12 runs (256 atoms): 134 to 460 s each on 32 vCPUs (AMD EPYC, Intel Xeon).", "HSE06 levels of a random cell of 256 atoms in our DFT code, 6 runs (256 atoms): 118 to 379 s each on 32 vCPUs (Intel Xeon).", "HSE06 levels of a random cell of 256 atoms in our DFT code, 6 runs (256 atoms): 13 to 16 s each on one H100."]}